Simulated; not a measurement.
{"formula": "Nb2RhZn", "space_group": "P4/mmm", "property": "Bader charges", "method": {"name": "r²SCAN, with Bader's analysis of the density", "program": "our DFT code", "known_error": "In our tests on over 100 crystals, our DFT code's and VASP's mean charges of an element differed by 0.01 e in the median, and by about 0.3 e at most, in perchlorates, where our DFT code's match a calculation with all the electrons."}, "notes": ["A Bader charge is not an oxidation state: in a salt it's usually smaller, and in an alloy it also counts how the atoms share the space.", "Our own script averages the atoms' charges, and gives any maximum of the density on a bond between two like atoms of a non-metal or metalloid to those atoms.", "Electrons between the atoms, as in an electride, count as an atom's unless the density has a maximum there."], "values": {"mean_charges_e": {"Nb": 0.75, "Rh": -1.18, "Zn": -0.33}, "mean_basin_volumes_Å3": {"Nb": 14.8, "Rh": 19.1, "Zn": 13.9}}, "structure": {"cell": {"a": 3.93, "c": 4.05}, "sites": [["Nb", "2e", 0, 0.5, 0.5], ["Rh", "1a", 0, 0, 0], ["Zn", "1c", 0.5, 0.5, 0]], "relaxed_in": "r²SCAN", "starting_structure": "a calculated one from the Alexandria database"}, "ground_state": {"method": "r²SCAN", "program": "our DFT code", "energy_above_hull_meV_per_atom": 92, "magnetic_order": "none"}, "run_times": {"this_property": ["Our DFT code, r²SCAN single point with Bader charges (4 atoms, 3,168 k-points): 25 s on 4 vCPUs (Intel Xeon)."]}}